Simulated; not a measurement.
{"formula": "Mn2VGa", "space_group": "Fm-3m", "property": "relaxed structure and ground state", "method": {"name": "PBE0", "program": "dft", "in_general": "The crystal is relaxed with density functional theory in a plane-wave PAW code, using PBE0, a hybrid functional with a quarter of exact exchange, with spin. DFT starts from a learned potential's guess (PET-MAD or PET-OMat) where that lies near the starting structure, and from the starting structure too where the guess goes far. A few collinear magnetic orders are tried wherever a moment survives, and the relaxation keeps the starting symmetry unless such an order lowers it. All this is at 0 K, for perfectly ordered crystals, without zero-point energy, spin–orbit coupling, a Hubbard U or long-range dispersion forces. Here r²SCAN relaxes each crystal first and searches its magnetic orders. PBE0 then relaxes it again on a coarser k-mesh, and its energy is corrected to the usual mesh by the change that r²SCAN shows between the two. In HSE06, where we tested it, that leaves an error of about 2 meV per atom in an insulator, and up to 20 in a metal. Where both functionals give a crystal no moments and a gap of over 0.15 eV, and r²SCAN shows that the coarser mesh displaces its structure, that is corrected in the same way.", "caveats": ["In a magnetic alloy or element, PBE0 has several states of the d orbitals, and one of lower symmetry may lie below this one. In our tests in HSE06 one did in four of eight such metals, by 0.04 to 0.21 eV per atom."]}, "notes": ["In a magnetic alloy or element, PBE0 has several states of the d orbitals, and one of lower symmetry may lie below this one. In our tests in HSE06 one did in four of eight such metals, by 0.04 to 0.21 eV per atom.", "PBE0 began from r²SCAN's result, and ran on a coarser k-mesh. Its energy is corrected to the usual mesh by the change that r²SCAN shows between the two, which in a metal leaves it uncertain by 5 to 20 meV per atom."], "structure": {"cell": {"a": 6.217}, "sites": [["Mn", "8c", 0.25, 0.25, 0.25], ["V", "4a", 0, 0, 0], ["Ga", "4b", 0.5, 0.5, 0.5]], "relaxed_in": "PBE0", "starting_structure": "a calculated one from the Materials Project", "before_relaxation": {"space_group": "Fm-3m", "cell": {"a": 6.058}, "sites": [["Mn", "8c", 0.25, 0.25, 0.25], ["V", "4a", 0, 0, 0], ["Ga", "4b", 0.5, 0.5, 0.5]]}}, "values": {"volume_Å3_per_atom": 15.02, "density_g_per_cm3": 6.37, "band_gap_eV": 0.0, "magnetic_order": "ferrimagnetic", "net_spin_moment_μB_per_formula_unit": 5.05, "largest_atomic_spin_moment_μB": 3.94}, "notes_on_the_results": {"notes": ["Relaxed Mn₂VGa: space group Fm-3m, 4 atoms in the primitive cell, 15.02 Å³ per atom, 6.37 g/cm³", "Neighbours: Mn has 4 V at 2.69 Å, 4 Ga at 2.69 Å and 6 Mn at 3.11 Å. V has 8 Mn at 2.69 Å and 6 Ga at 3.11 Å. Ga has 8 Mn at 2.69 Å and 6 V at 3.11 Å.", "Formation energy: −0.379 eV per atom, from antiferromagnetic δ-Mn (space group Im-3m, not its usual form), bcc V (space group Im-3m) and α-Ga (space group Cmce).", "Magnetism: ferrimagnetic, with a net moment of 5.05 μB per formula unit (μ₀M = 0.980 T). Spins are opposed in all of the Mn–V pairs at 2.69 Å and in none of the Mn–Mn pairs at 3.11 Å. The moments within atomic spheres, whose radii are about 0.4 of each atom's shortest bond and so grow with it, are Mn 3.94, V −2.48, Ga −0.04 μB. This order is the lowest that a search in r²SCAN found from eight collinear starts.", "r²SCAN had relaxed the crystal to 13.85 Å³ per atom.", "Band gap (PBE0): none, so it is a metal."]}, "run_times": {"this_calculation": ["r²SCAN single point, 2 runs (spin-polarised): 6 s (4 atoms, 6×6×6 k-mesh) and 20 s (8 atoms, 256 k-points, light settings) on 4 vCPUs (Intel Xeon).", "r²SCAN relaxation (4 atoms, 9×9×9 k-mesh, spin-polarised, 5 steps): 11 s on 4 vCPUs (Intel Xeon).", "r²SCAN relaxation, 2 runs (spin-polarised): 6 s (4 atoms, 16×16×16 k-mesh, 5 steps) and 6 s (8 atoms, 392 k-points, 7 steps) on 16 vCPUs (AMD EPYC).", "r²SCAN single point, 10 runs (spin-polarised): from 5 s (4 atoms, 8×8×8 k-mesh, light settings) to 22 s (8 atoms, 864 k-points) on 4 vCPUs, summing to 1.8 min.", "PBE0 single point, 2 runs (4 atoms, 432 k-points, spin-polarised): 52 to 73 s each on 16 vCPUs (AMD EPYC).", "PBE0 relaxation (4 atoms, 432 k-points, spin-polarised, 5 steps): 4.6 min on 16 vCPUs (AMD EPYC).", "Together these used 2.0 vCPU-hours."]}}